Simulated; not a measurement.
{"formula": "Cs2SnAs2O6", "space_group": "P-3m1", "property": "phonon spectrum", "method": {"name": "harmonic phonons by finite displacements in r²SCAN", "program": "The DFT code for the forces and phonopy 4.13 for the interpolation, with our own scripts for the force constants and sums", "known_error": "In our tests of r²SCAN on insulators without moments, the highest optical frequency at Γ, without any longitudinal shift, was typically 1.3% from the measured one (91 crystals) and the entropy at 298 K 1.2% (62), with nine in ten within about 6 and 4%, but one soft polar mode was 30% too low."}, "notes": ["The force constants are from frozen waves at 4 distinct wavevectors, on a superlattice that is at least 11 Å across.", "The LO–TO splitting is from Born charges and ε∞ found by perturbation theory with r²SCAN.", "The sums over the modes are given whether or not the crystal survives to each temperature, and leave out anharmonicity and thermal expansion.", "An instability between the calculated wavevectors could be missed, as could a weak one to a uniform strain.", "The Debye temperature is that of a Debye spectrum with the same mean frequency, and can lie far from the usual one, which rests on the sound waves.", "The dispersion's lines are in the reciprocal axes of the conventional cell, and run from Γ up to the wave that doubles the primitive cell. A point with * is interpolated, which is least sure for the lowest branches, and can make a real mode imaginary. At ζ = 0 the longitudinal modes have their shift for that direction.", "The values leave out spin–orbit coupling.", "The remaining notes are on the crystal's structure and ground state.", "The gap in r²SCAN is typically 20 to 30% too narrow, by our tests."], "structure": {"cell": {"a": 5.618, "c": 7.396}, "sites": [["Cs", "2d", "1/3", "2/3", 0.3854], ["Sn", "1a", 0, 0, 0], ["As", "2d", "1/3", "2/3", 0.9366], ["O", "6i", 0.171, 0.829, 0.8247]], "relaxed_in": "r²SCAN", "starting_structure": "a calculated one, made by putting other elements into a structure from the Materials Project or the Crystallography Open Database and relaxing it with the learned potential PET-OMat"}, "values": {"has_imaginary_modes": false, "highest_frequency_cm-1": 746, "optical_frequencies_at_gamma_cm-1": [53, 53, 78, 78, 97, 110, 136, 136, 147, 181, 198, 200, 210, 210, 272, 272, 275, 275, 382, 382, 434, 434, 541, 545, 583, 583, 594, 594, 737, 746], "frequencies_at_zone_boundary_cm-1": {"A": [30, 30, 34, 39, 39, 81, 81, 104, 125, 136, 136, 147, 179, 198, 205, 210, 210, 272, 272, 276, 276, 383, 383, 433, 433, 546, 579, 584, 584, 593, 593, 744, 746], "L": [33, 41, 52, 83, 87, 93, 95, 101, 121, 147, 150, 163, 180, 181, 202, 225, 228, 251, 270, 298, 317, 383, 423, 429, 442, 527, 532, 580, 602, 659, 696, 722, 733], "M": [34, 46, 60, 75, 83, 87, 96, 106, 121, 149, 149, 163, 180, 181, 201, 224, 229, 250, 270, 300, 322, 384, 424, 429, 441, 519, 534, 580, 602, 657, 699, 725, 737]}, "dispersion_cm-1": {"(ζ, 0, 0)": {"ζ = 0": [0, 0, 0, 53, 62, 78, 78, 97, 110, 136, 136, 147, 181, 198, 200, 210, 213, 272, 272, 275, 345, 382, 382, 434, 437, 541, 545, 583, 583, 594, 699, 737, 746], "ζ = 1/4*": [30, 33, 47, 70, 73, 81, 93, 109, 113, 132, 143, 165, 171, 182, 210, 213, 216, 262, 276, 288, 332, 382, 401, 432, 441, 531, 538, 581, 599, 614, 707, 731, 741], "ζ = 1/2": [34, 46, 60, 75, 83, 87, 96, 106, 121, 149, 149, 163, 180, 181, 201, 224, 229, 250, 270, 300, 322, 384, 424, 429, 441, 519, 534, 580, 602, 657, 699, 725, 737]}, "(ζ, ζ, 0)": {"ζ = 0": [0, 0, 0, 53, 62, 78, 78, 97, 110, 136, 136, 147, 181, 198, 200, 210, 213, 272, 272, 275, 345, 382, 382, 434, 437, 541, 545, 583, 583, 594, 699, 737, 746], "ζ = 1/3*": [23, 54, 54, 85, 85, 87, 92, 137, 139, 139, 149, 149, 175, 178, 178, 243, 243, 261, 270, 300, 300, 411, 411, 415, 443, 526, 526, 594, 594, 669, 706, 706, 737], "ζ = 1/2": [34, 46, 60, 75, 83, 87, 96, 106, 121, 149, 149, 163, 180, 181, 201, 224, 229, 250, 270, 300, 322, 384, 424, 429, 441, 519, 534, 580, 602, 657, 699, 725, 737]}, "(0, 0, ζ)": {"ζ = 0": [0, 0, 0, 53, 53, 78, 78, 97, 131, 136, 136, 147, 181, 198, 206, 210, 210, 272, 272, 275, 275, 382, 382, 434, 434, 545, 581, 583, 583, 594, 594, 744, 746], "ζ = 1/4*": [18, 18, 24, 48, 48, 80, 80, 100, 129, 136, 136, 147, 180, 198, 205, 210, 210, 272, 272, 276, 276, 382, 382, 433, 433, 546, 580, 583, 583, 594, 594, 744, 746], "ζ = 1/2": [30, 30, 34, 39, 39, 81, 81, 104, 125, 136, 136, 147, 179, 198, 205, 210, 210, 272, 272, 276, 276, 383, 383, 433, 433, 546, 579, 584, 584, 593, 593, 744, 746]}}, "density_of_states": {"bin_width_cm-1": 40, "percent_of_modes": [5, 8, 12, 10, 9, 8, 7, 5, 1, 4, 6, 3, 0, 6, 6, 2, 2, 3, 5]}, "mean_frequency_cm-1": 302, "mean_frequency_by_element_cm-1": {"Cs": 70, "Sn": 192, "As": 247, "O": 417}, "debye_temperature_of_the_mean_frequency_K": 580, "widest_gap_cm-1": 76, "branch_groups": [{"branches": 17, "range_cm-1": [0, 243], "kinetic_energy_percent": {"Cs": 35, "As": 27, "O": 23, "Sn": 14}}, {"branches": 4, "range_cm-1": [250, 345], "kinetic_energy_percent": {"O": 91}}, {"branches": 4, "range_cm-1": [381, 443], "kinetic_energy_percent": {"O": 89}}, {"branches": 8, "range_cm-1": [519, 746], "kinetic_energy_percent": {"O": 85, "As": 14}}], "zero_point_energy_meV_per_atom": 56.2, "vibrational_free_energy_meV_per_atom": {"50 K": 56, "100 K": 52, "200 K": 37, "298 K": 14, "600 K": -95, "1000 K": -296}, "vibrational_entropy_J_per_K_mol_atoms": {"50 K": 3.8, "100 K": 9.4, "200 K": 19.0, "298 K": 26.5, "600 K": 41.9, "1000 K": 54.1}, "isochoric_heat_capacity_J_per_K_mol_atoms": {"50 K": 5.7, "100 K": 10.9, "200 K": 16.9, "298 K": 20.1, "600 K": 23.4, "1000 K": 24.4}, "isochoric_specific_heat_at_298_K_J_per_g_K": 0.351, "mean_on_site_force_constant_N_per_m": {"Cs": 47, "Sn": 349, "As": 432, "O": 199}, "rms_displacement_along_one_axis_at_298_K_Å": {"Cs": 0.152, "Sn": 0.091, "As": 0.093, "O": 0.109}, "rms_displacement_along_one_axis_at_0_K_Å": {"Cs": 0.048, "Sn": 0.034, "As": 0.039, "O": 0.06}, "rms_displacement_by_axis_at_298_K_Å": {"Cs": {"c": 0.137, "perpendicular to c": 0.16}, "Sn": {"c": 0.126, "perpendicular to c": 0.066}, "As": {"c": 0.118, "perpendicular to c": 0.077}, "O": {"c": 0.135, "perpendicular to c": 0.094}}}, "ground_state": {"method": "r²SCAN", "program": "dft", "energy_above_hull_meV_per_atom": 11, "magnetic_order": "none"}, "notes_on_the_results": {"notes": ["The optical frequencies at Γ are without the shift of the longitudinal modes, which takes none above the highest.", "The zone's boundary is listed only where a wave doubles the cell. The softest mode there has 39% of its kinetic energy on As, 31% on Sn and 24% on O, and moves the atoms mostly perpendicular to c."]}, "run_times": {"this_property": ["r²SCAN single point (11 atoms, 144 k-points): 13 s on 4 vCPUs (Intel Xeon).", "r²SCAN single point, 39 runs: from 5 s (11 atoms, 144 k-points) to 37 s (22 atoms, 72 k-points) on 16 vCPUs, summing to 12 min.", "r²SCAN DFPT permittivity and Born charges with their ground state (11 atoms, 48 k-points, further k-points of its own for the field's response): 18 s on 16 vCPUs (Intel Xeon).", "phonopy, phonon spectrum and thermal properties from given force constants (11 atoms): 3 s on 4 vCPUs (AMD EPYC).", "phonopy, phonon density of states from given force constants (11 atoms): 2 s on 4 vCPUs (AMD EPYC).", "phonopy, phonon dispersion from given force constants (11 atoms): 2 s on 4 vCPUs (AMD EPYC).", "Together these used 3.3 vCPU-hours."]}}